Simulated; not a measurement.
{"what": "The least recoil energy that knocks GaCl off a surface, as in sputtering and in the ion step of plasma atomic layer etching", "surface": "bare GaAs(110), then modified (added Cl: 4 in the cell, or 3.0 per nm²)", "kick": "It's given to the group GaCl, led by its Ga, with ligands that it shared with its neighbours, along the outward normal. All its atoms get the same velocity, whereas a real collision usually hits one. Of a recoil of the Ga alone, only 66% would be the motion of the group as a whole, so its threshold could be quite different.", "series": "Other records change the material, its ending, the modifier, its coverage, the kicked atoms or the angle.", "method": "Born–Oppenheimer molecular dynamics in plane-wave PAW DFT, with r²SCAN in VASP, a cutoff of 400 eV and no dipole correction. It has a shifted 2×2 mesh, Gaussian smearing of 0.08 eV, whose free energy it follows, and the PAW files As, Cl and Ga_d.", "search": "The kicked atoms are given one common velocity, and the rest start still, at 0 K. Velocity Verlet moves them on VASP's forces, with no thermostat and a time step that keeps each move under about 0.1 Å. As bonds stretch, the electrons are solved again from spin-polarised starts, and a lower state is taken. A trial near the threshold then goes back to about where that state became the lower. The energy that it still gains is added to the outward motion of the kicked atoms and their ligands. A trial ends once the leading atom has turned back, or has come clear, with whatever it carries, by 2.5 Å more than the covalent radii's sum and at least 4 Å, or by 0.8 Å less once it's over the whole slab and pulled by under 0.2 eV/Å. One that does neither in 1.6 ps or 700 steps, or that nears the slab's next image, counts as not leaving. One that is clear counts as leaving if it has energy to spare. That is its kinetic energy along the normal, less the binding that remains and the numerical drift of the total energy, of which a hot molecule, or one with atoms that weren't kicked, is charged only its rise's share. The binding comes from the slab and the fragment calculated apart, each neutral and as it stands. Kicks are tried until one that takes it off and one that doesn't lie within 6%. That assumes that a stronger kick never does less, which can fail where the atom runs into others or can take them with it. Where that seemed likely, a weaker kick was tried too.", "limits": "This is one site and one direction, and counts only the first flight. What leaves is taken to be neutral, and the electrons stay in their lowest state that was found. Their total spin is free to change, which a real flight may be too quick for, and would then cost more. There are no vibrations, which would spread the threshold, and no spin–orbit coupling, which would lower it for a heavy open-shell atom. It isn't the ion energy at which sputtering begins, since an ion passes on only part of its energy, and that has to be turned outwards.", "check_against_measurements": "Three thresholds in r²SCAN were checked against electron-beam damage. A threshold's largest part is the energy to free an atom, which was checked by 24 elements' cohesive energies, without zero-point or spin–orbit terms. In r²SCAN those are a mean of 0.36 eV (6%) off, and the differences between elements 0.51 eV (25%), of which 94% have the right sign. The three thresholds meet the marks that were set beforehand, and those differences miss theirs, of 20%. Neither check has a surface of this sort, so it's unchecked.", "slab": "Ga₃₀As₃₀Cl₄, over 135 Å². The slab was cut from the bulk crystal, with 5 atomic layers and a bare, relaxed back. The lowest 2 are held. The modified layer is the lowest, in r²SCAN+rVV10 in our DFT code, of those that learned potentials proposed after 4,822 trial structures. A plasma leaves a layer that is less ordered, and often thicker. Its lattice is r²SCAN+rVV10's, from our DFT code. Its free atoms were relaxed in r²SCAN in VASP, to a largest force of 0.04 eV/Å.", "threshold_in_r²SCAN": {"eV": 5.77, "between_eV": [5.575, 5.882], "found": "where the spare energy vanishes, by interpolation", "the_Ga_leaves_just_above_it_as": "GaCl", "ratio_to_the_frozen_removal_energy": 1.18}, "the_kicked_atoms": {"about": "In r²SCAN, before the kick. Bonds are judged by distance, up to 1.25 times the covalent radii's sum, but none is counted between a compound's cations, and only one for an H on a non-metal. Bader's charges scatter by about 0.1 e between like atoms.", "kicked_mass_Da": 105.2, "depth_of_the_Ga_under_the_highest_atom_Å": 1.91, "bonds_to_the_rest_Å": {"Ga–As": [2.42, 2.58, 2.65], "Cl–Ga": [2.33]}, "bonds_within_the_group_Å": {"Ga–Cl": [2.56]}, "in_the_way": "Going straight, a kicked Ga would pass 2.24 Å from As 54. They're 2.65 Å apart at rest, and their covalent radii sum to 2.41.", "Bader_charges_e": {"the_kicked_Ga": 0.75, "the_whole_group": 0.12, "mean_of_the_atoms_that_hold_it": {"As": -0.48, "Ga": 0.89}}, "the_slab's_gap_on_these_k_points_eV": 1.63}, "frozen_removal_energy": {"about": "The energy to take the kicked atoms far away with every atom frozen, theirs and the slab's, as single points on the r²SCAN structure. The slab and the free atoms are each neutral, and each the lowest that a few starting spins led to. The other methods start from r²SCAN's electronic states, and only rVV10 has long-range dispersion. Nothing relaxes, so it's more than a desorption energy.", "eV": {"r²SCAN": 4.88, "r²SCAN+rVV10": 5.24, "PBEsol": 4.92, "RPBE": 3.53, "HSE06": 4.72}, "the_methods": "agree that it costs energy", "spread_eV": 1.71, "spread_%_of_r²SCAN's": 35.0, "moments_in_r²SCAN_μB": {"free GaCl": 0, "the slab that is left": 0.0}}, "trials_in_r²SCAN": [{"kick_eV": 5.575, "outcome": "GaCl comes clear, but would fall back", "after_fs": 409, "steps_calculated": 103, "highest_rise_of_the_group's_centre_Å": 3.82, "kinetic_energy_along_the_normal_eV": 0.02, "binding_that_remains_eV": 0.15, "spare_eV": -0.13, "gained_by_changes_of_spin_state_eV": 0.04, "drift_of_the_total_energy_%_of_the_kick": 0.1}, {"kick_eV": 5.882, "outcome": "GaCl leaves", "after_fs": 303, "steps_calculated": 86, "highest_rise_of_the_group's_centre_Å": 3.98, "kinetic_energy_along_the_normal_eV": 0.22, "binding_that_remains_eV": 0.13, "spare_eV": 0.08, "gained_by_changes_of_spin_state_eV": 0.03, "drift_of_the_total_energy_%_of_the_kick": 0.3}, {"kick_eV": 6.205, "outcome": "GaCl leaves", "after_fs": 264, "steps_calculated": 82, "highest_rise_of_the_group's_centre_Å": 4.11, "kinetic_energy_along_the_normal_eV": 0.46, "binding_that_remains_eV": 0.15, "spare_eV": 0.31, "gained_by_changes_of_spin_state_eV": 0.03, "drift_of_the_total_energy_%_of_the_kick": 0.1}, {"kick_eV": 7.131, "outcome": "GaCl leaves", "after_fs": 195, "steps_calculated": 64, "highest_rise_of_the_group's_centre_Å": 4.21, "kinetic_energy_along_the_normal_eV": 1.45, "binding_that_remains_eV": 0.09, "spare_eV": 1.37, "gained_by_changes_of_spin_state_eV": 0.02, "drift_of_the_total_energy_%_of_the_kick": 0.1}], "the_slowest_flight_that_left": {"about": "In r²SCAN, after the kick of 5.882 eV. The rise, the kinetic energy and the pull are along the normal, for the centre of mass of the kicked atoms with any ligands that hung on them, less any that have broken away. Their moment is that within the PAW spheres, which hold only part of it.", "columns": ["fs", "rise_Å", "kinetic_energy_eV", "the_cell's_potential_energy_eV", "pull_back_eV_per_Å", "moment_μB"], "rows": [[16.54, 0.53, 4.85, 1.01, 3.21, 0.0], [35.43, 1.04, 3.24, 2.29, 2.91, 0.0], [59.98, 1.57, 1.99, 2.81, 1.91, 0.0], [88.41, 2.05, 1.23, 3.27, 1.3, 0.0], [125.55, 2.53, 0.73, 3.72, 0.81, 0.03], [172.67, 3.01, 0.45, 4.18, 0.38, 0.04], [232.96, 3.5, 0.3, 4.17, 0.26, 0.0]], "hardest_pull_eV_per_Å": 3.31, "at_a_rise_of_Å": 0.61, "as_GaCl_comes_clear": {"angle_from_the_normal_deg": 25, "kinetic_energy_of_its_sideways_motion_eV": 0.05, "kinetic_energy_of_its_rotation_and_vibration_eV": 0.74, "kinetic_energy_of_the_slab_eV": 0.71, "largest_move_of_an_atom_of_the_slab_Å": 1.06}}, "tests_of_the_method": {"The frozen removal energy in r²SCAN on a Γ-centred 3×3 mesh": {"eV": 4.88, "difference_eV": 0.0, "difference_%": 0.0}}, "structure": {"about": "In Å, with atoms counted from 0.", "cell": [[11.98, 0.0, 0.0], [0.0, 11.295, 0.0], [0.0, 0.0, 24.1]], "symbols": ["Ga", "Ga", "Ga", "Ga", "Ga", "Ga", "As", "As", "As", "As", "As", "As", "Ga", "Ga", "Ga", "Ga", "Ga", "Ga", "As", "As", "As", "As", "As", "As", "Ga", "Ga", "Ga", "Ga", "Ga", "Ga", "As", "As", "As", "As", "As", "As", "Ga", "Ga", "Ga", "Ga", "Ga", "Ga", "As", "As", "As", "As", "As", "As", "Ga", "Ga", "Ga", "Ga", "Ga", "Ga", "As", "As", "As", "As", "As", "As", "Cl", "Cl", "Cl", "Cl"], "positions": [[7.987, 0.396, 2.671], [7.987, 6.044, 2.671], [0.0, 0.397, 2.671], [0.0, 6.044, 2.671], [3.993, 0.396, 2.671], [3.993, 6.044, 2.671], [9.984, 1.584, 2.0], [9.984, 7.231, 2.0], [1.997, 1.584, 2.0], [1.997, 7.231, 2.0], [5.99, 1.583, 2.001], [5.99, 7.231, 2.0], [9.984, 2.787, 4.159], [9.984, 8.434, 4.158], [1.996, 2.787, 4.159], [1.997, 8.434, 4.158], [5.99, 2.787, 4.159], [5.99, 8.434, 4.159], [0.0, 4.211, 4.239], [0.0, 9.858, 4.238], [3.993, 4.21, 4.238], [3.994, 9.858, 4.238], [7.987, 4.21, 4.238], [7.987, 9.858, 4.238], [0.067, 5.555, 6.302], [0.028, 11.366, 6.213], [3.955, 5.551, 6.308], [3.966, 11.359, 6.217], [7.978, 5.567, 6.289], [7.985, 11.375, 6.242], [2.006, 7.032, 6.215], [1.996, 1.509, 6.291], [5.974, 6.962, 6.158], [5.983, 1.485, 6.25], [10.001, 6.936, 6.141], [9.991, 1.49, 6.253], [1.999, 8.429, 8.228], [2.054, 2.524, 8.612], [5.991, 8.458, 8.033], [5.957, 2.945, 8.241], [9.978, 8.477, 7.969], [9.992, 2.949, 8.244], [4.0, 9.837, 8.078], [3.912, 4.247, 8.412], [7.983, 9.859, 8.153], [7.978, 4.351, 8.444], [-0.006, 9.841, 8.065], [0.104, 4.205, 8.424], [4.087, -0.384, 10.248], [3.886, 5.855, 10.337], [7.985, -1.305, 10.622], [7.979, 6.022, 10.374], [-0.086, -0.386, 10.239], [0.178, 6.146, 9.93], [5.769, -1.865, 11.658], [5.901, 7.376, 10.218], [10.222, -1.864, 11.638], [10.057, 7.402, 10.179], [1.999, 1.064, 10.704], [2.051, 7.464, 10.509], [10.11, 1.464, 10.031], [3.984, 4.565, 12.088], [5.868, 1.44, 10.018], [8.129, 4.801, 12.157]], "held_atoms": [0, 1, 2, 3, 4, 5, 6, 7, 8, 9, 10, 11, 12, 13, 14, 15, 16, 17, 18, 19, 20, 21, 22, 23], "kicked_atoms": [48, 62], "direction_of_the_kick": [0, 0, 1], "moves_of_over_0.2_Å_by_the_end_of_the_trial_at_5.882_eV": {"Ga 28": [0.0, 0.23, -0.13], "As 32": [-0.04, 0.18, 0.11], "Ga 36": [0.05, 0.11, 0.23], "Ga 37": [-0.15, 0.16, -0.07], "Ga 38": [-0.05, 0.1, 0.3], "Ga 39": [-0.01, 0.25, -0.34], "As 42": [-0.02, 0.2, 0.32], "As 44": [0.02, 0.03, 0.22], "As 45": [0.07, 0.04, -0.21], "Ga 48": [0.29, 1.08, 3.28], "Ga 50": [0.48, -0.36, 0.26], "Ga 51": [0.11, -0.27, -0.02], "Ga 52": [-0.26, 0.19, 0.07], "As 54": [0.71, -0.69, 0.39], "As 55": [0.12, -0.3, 0.16], "As 56": [0.46, -0.14, 0.2], "As 58": [-0.59, 0.49, 0.03], "As 59": [0.04, -0.09, 0.19], "Cl 60": [-0.35, 0.01, -0.05], "Cl 61": [-0.14, -0.17, 0.11], "Cl 62": [-2.4, -1.21, 5.36]}}, "run_times": ["r²SCAN relaxation in VASP (64 atoms): 1,073 s on 32 vCPUs (AMD EPYC).", "single point in VASP (r²SCAN), 8 runs (62 to 64 atoms): 234 to 2,581 s each on 32 vCPUs (AMD EPYC, Intel Xeon).", "single points of a free atom or molecule in VASP, in several spin states (r²SCAN), 5 runs (2 atoms): 68 to 146 s each on 16 vCPUs (AMD EPYC, Intel Xeon).", "a leg of a r²SCAN trajectory in VASP, 18 runs (64 atoms): 1,434 to 5,647 s each on 32 vCPUs (AMD EPYC, Intel Xeon).", "single points in VASP (r²SCAN, r²SCAN+rVV10, PBEsol, RPBE), 2 runs (62 to 64 atoms): 322 to 542 s each on 32 vCPUs (AMD EPYC, Intel Xeon).", "single points of a free atom or molecule in VASP, in several spin states (r²SCAN, r²SCAN+rVV10, PBEsol, RPBE) (2 atoms): 80 s on 16 vCPUs (AMD EPYC).", "r²SCAN single point in VASP, with Bader's charges by critic2 (64 atoms): 239 s on 32 vCPUs (AMD EPYC).", "single points in VASP (r²SCAN, HSE06), 2 runs (62 to 64 atoms): 2,747 to 5,782 s each on 32 vCPUs (AMD EPYC, Intel Xeon).", "single points of a free atom or molecule in VASP, in several spin states (r²SCAN, HSE06) (2 atoms): 200 s on 16 vCPUs (AMD EPYC)."]}